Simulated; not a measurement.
{"defect": "Ga in place of Al", "place": "1.6 Å into the amorphous Al₂SiO₅ from interface 1, the Ga face, (0001), of GaN under Al₂SiO₅", "stack": "Al₂SiO₅ on GaN(0001)", "series": ["Ga on the Al site of amorphous Al₂SiO₅ in a stack of Al₂SiO₅ on GaN(0001), by its depth at interface 1, the Ga face, (0001), of GaN under Al₂SiO₅"], "model": "The clean cell has 275 atoms and is 11.5 × 11.5 Å in the plane. It repeats 13 Å of GaN and 11 Å of amorphous Al₂SiO₅, with no vacuum. The cell is a periodic stack of 13 Å of GaN(0001), at its own r²SCAN lattice in the plane, and 11 Å of amorphous Al₂SiO₅, of about 2.8 g/cm³. The channel's two faces have 14 Ga–O, 7 N–Al, 5 N–Si, 3 N–H and 1 Ga–H bonds. The film has just enough oxygen to close every shell. The learned potentials NEP89 and PET-MAD melted the film and cooled it over about 110 ps, with restraints that kept the faces' chosen bonds, the layers and a small dipole, and kept it from crystallising. It was chosen from several such quenches for a clean gap and a weak field in the channel, in r²SCAN. r²SCAN made and undid 12 defects in it, to let it settle, and relaxed its atoms and its period. A real interface has many local structures, and this is only one model.", "method": "Plane-wave PAW DFT in our DFT code, with waves that fade out about a cutoff of 510 eV and end at 561, the one k-point (¼, ¼, ¼) and 0.01 eV of Gaussian smearing. The meta-GGA r²SCAN and the screened hybrid HSE06 each relaxed all the atoms, at a fixed lattice. The learned potential PET-MAD, which knows no charge, relaxed 48 starts near this site and proposed 14 forms. Rough neutral single points, and then the relaxed states' orbitals, suggested which charges could be stable with the Fermi level between about -0.8 and 4.8 eV on HSE06's scale below. No charge past ±4 was tried, nor past ±2 in a cell that differs from the clean one only by an O atom or an added H. r²SCAN relaxed the likeliest forms, and some that were built by rule, with the charge +2, +1, 0 or −1. In each charge that it held, it also relaxed any new form among the lowest two that another learned potential found from those forms and 32 or more distortions. That search had two rounds, whose starts and forms are counted together, repeats included. The second had more and other distortions, and handed up to twice as many forms to r²SCAN. HSE06 relaxed the lowest of them and further starts, with the charge +2, +1, 0 or −1. Each charge's lowest state was then solved again, in every functional, with a free spin and a search for lower electronic states. A charge counts only if it stays at the defect. Its periodic images are removed by this study's own solution of Komsa and Pasquarello's model, with a Gaussian charge and a fitted dipole between layers of calculated permittivity, lined up at the far atoms. As a check, HSE06 relaxed each state again in a cell of twice the area, without that search. A layer's band edges are calculated apart, in the same functional on a k-mesh, and lined up by the potential at its inner atoms. They are the bulk material's, and lack a thin layer's confinement, though a monolayer's are those of the lone sheet. A crystal's have r²SCAN's shift from spin–orbit coupling, which nothing else has, and a glass's lie in the tails of its bands. No energy has vibrations or temperature.", "known_errors": "Against 10 measured levels of dangling bonds at Si and SiC under SiO₂, HSE06 was 0.58 eV off on average (28% of the gap). That failed our check, as it did no better between like cases than predicting no change. On Si its +1/0 levels were on average 0.31 eV too low (28%), and its 0/−1 levels 0.13 eV too high (12%). On SiC those of a C adatom over a second-layer C, which may not be the measured centre, were 2.01 eV too high (62%). On the hollow site, which was tried afterwards, its +1/0 level was 0.43 eV too low (13%), and its 0/−1 level 0.92 eV too high (28%). Against 46 measured levels of main-group defects in bulk crystals, placed in the middle of such stacks' channels, HSE06 gave a value for 43, and was 0.13 eV off on average (7% of the gap). That missed our marks, but beat predicting no change between like cases. Against 24 measured levels of transition metals placed likewise, HSE06 was 0.18 eV off on average (13% of the gap). That passed our check. Against 9 measured levels in insulators, which are less surely assigned, HSE06 gave a value for 7, and was 0.54 eV off on average (8% of the insulator's calculated gap), mostly too low. That missed our marks, but beat predicting no change between like cases. Against 36 measured valence offsets at insulators, HSE06 was 0.73 eV off on average (36% of their size), mostly too low. That missed our marks, but beat predicting no change between like cases. HSE06's isotropic hyperfine couplings were a median of 22% from 9 measured ones. That missed our marks, but beat predicting no change between like cases. A 4×4 k-mesh moved r²SCAN's formation energies of seven defects by up to 0.03 eV (about 1%) in a stack on Si that is 12 Å wide, and a Si vacancy's by 0.18 eV (about 5%) in one of 11 Å. The search for forms had one round unless the method says two, and it can miss a lower one, above all in a glass. After one round, a harder search put some charge over 0.1 eV lower in r²SCAN in 18 of 70 random defects, by 0.55 eV on average (19% of those formation energies) and up to 1.3. After two, a third round did so in 8 of 50 others, by 0.47 eV on average (23% of those formation energies) and up to 1.0. A state with fewer than two unpaired electrons had our DFT code's light search for lower electronic states, and its standard one lowered none of 180 such states. In 139 defects, VASP's r²SCAN levels on the same structures differed by 0.02 eV on average (0.8% of the first layer's HSE06 gap).", "notes": ["The defect may have further levels in its own layer's wider gap, since a charge whose orbital lies in the bands of GaN can't be kept on it here.", "A level within about 1 eV of an edge of amorphous Al₂SiO₅ may be that of a carrier which the glass traps by itself, beside the defect.", "At a level outside the gap of GaN, one of the two charges would in time give its carrier to those bands. It stays at the defect here, since this thin cell's gap is wider or its own atoms hold it."], "conventions": "Edges, levels and orbitals count from each functional's own valence edge of GaN, where that layer comes nearest to the defect. A formation energy has the Fermi level there, and exchanges atoms with α-Ga and fcc Al. A solid element has its r²SCAN structure, a dense k-mesh, and no spin unless it's Cr, Mn, Fe, Co or Ni. A hybrid's energy for a metal is a doubtful zero, as the program often warned there of an unstable state, and its search lowered Co and Ni by 0.1 to 0.3 eV an atom. Atoms keep their numbers in the clean stack. The near atoms' places count from the defect's centre, with z across the layers. Each is at its periodic image nearest that, so a bond may cross the cell's edge. An IAO charge is an atom's charge in our DFT code's intrinsic atomic orbitals. A distortion includes any shift of whole layers against each other, which so small a cell can exaggerate.", "the_site_in_the_clean_stack_in_HSE06": {"atoms": [{"atom": "Al192", "bonds_angstrom": ["O 1.678", "O 1.781", "O 1.802", "O 1.822"], "bond_angles_degrees": [105.4, 108.2, 109.1, 110.7, 111.2, 112.0], "iao_charge": 1.37}]}, "band_edges_eV": {"HSE06": {"GaN": {"valence": 0.0, "conduction": 3.21}, "amorphous Al₂SiO₅": {"valence": -0.81, "conduction": 4.91}}, "HISS": {"GaN": {"valence": 0.0, "conduction": 4.06}, "amorphous Al₂SiO₅": {"valence": -1.05, "conduction": 5.71}}, "TASK": {"GaN": {"valence": 0.0, "conduction": 3.11}, "amorphous Al₂SiO₅": {"valence": -0.65, "conduction": 5.87}}, "r²SCAN": {"GaN": {"valence": 0.0, "conduction": 2.36}, "amorphous Al₂SiO₅": {"valence": -0.53, "conduction": 4.09}}, "G₀W₀ from HSE06, in the bulk crystal, on HSE06's scale, with no like correction to the defect's levels": {"known_error": "G₀W₀'s edges aren't shown to be better than the hybrids'. It has no vertex terms or vibrations, its gap of Si is 1.41 eV, or 26% over the 1.12 measured at room temperature, and a start from r²SCAN made seven crystals' gaps 6 to 15% narrower.", "GaN": {"valence": -0.8, "conduction": 3.11}}}, "lowest held charges as the Fermi level rises through the gap of GaN": {"HSE06": ["0"], "HISS": ["0"], "TASK": ["0"], "r²SCAN": ["0"]}, "charge_transition_levels": [{"charges": "+1/0", "eV": {"HSE06": -0.5, "HISS": -0.2, "TASK": -1.09, "r²SCAN": -0.96}, "against GaN": {"under the valence edge": ["HSE06", "HISS", "TASK", "r²SCAN"]}, "in_HSE06": {"both_charges_can_be_the_lowest": true, "mass_weighted_distortion_angstrom_root_u": 11.6, "note": "The two charges differ in their bonds, so the distortion and any relaxation energy include that rebonding, which may have a barrier.", "from the edges of GaN, eV": {"over_valence": -0.5, "under_conduction": 3.71}, "from the edges of amorphous Al₂SiO₅, eV": {"over_valence": 0.31, "under_conduction": 5.41}, "at the fixed atoms of charge +1": {"vertical_level_eV": 1.75, "relaxation_energy_eV": 2.25}, "eV in a cell of twice the area": -0.46}}], "charge_states": [{"charge": "+1", "formation_energy_eV": {"HSE06": 3.42, "HISS": 3.26, "r²SCAN": 4.0}, "in_HSE06": {"net_spin_moment_mu_B": 1, "atoms": [{"atom": "Ga276", "bonds_angstrom": {"O197": 1.766, "O155": 1.83, "O159": 1.86, "O214": 1.961}, "bond_angles_degrees": [97.9, 106.0, 109.5, 110.9, 114.9, 115.8], "iao_charge": 1.18}, {"atom": "O160", "bonds_angstrom": {"Al212": 1.872, "Ga145": 1.892}, "bond_angles_degrees": [124.7], "iao_charge": -0.43, "iao_charge_in_the_clean_stack": -0.84}], "new_bonds_angstrom": {"O155–Ga276": 1.83, "O159–Ga276": 1.86, "O197–Ga276": 1.77, "O214–Ga276": 1.96}, "largest_move_of_a_host_atom_angstrom": {"within 5 Å": 0.32, "beyond": 0.12}, "hirshfeld_spins": {"O160": 0.8}, "hyperfine_couplings_MHz": [{"atom": "O160", "isotope": "O-17", "isotropic": -46.6, "principal_values": [-307.2, 82.6, 84.8]}, {"atom": "Ga145", "isotope": "Ga-69", "isotropic": -84.5, "principal_values": [-88.5, -84.6, -80.4]}, {"atom": "O161", "isotope": "O-17", "isotropic": -29.2, "principal_values": [-68.9, -9.5, -9.3]}, {"atom": "Al212", "isotope": "Al-27", "isotropic": -26.1, "principal_values": [-27.5, -27.1, -23.7]}], "localised_orbitals": [{"eV": 1.21, "spin": "down", "filling": 0.0, "share_on_the_near_atoms": 0.77, "largest_shares": {"O160": 0.75}}], "included_correction_for_periodic_images_eV": 0.13, "near_atoms_angstrom": {"Ga276": [-0.42, -0.94, 0.35], "O197": [-0.07, 0.27, 1.59], "O159": [1.14, -1.31, -0.6], "O160": [0.33, 1.89, -0.76], "O155": [-1.91, -0.59, -0.67], "O214": [-0.72, -2.47, 1.53], "Ga145": [0.42, 1.55, -2.62], "O249": [1.69, 2.27, 1.35], "Si199": [-0.47, 0.24, 3.12], "Ga144": [1.25, -1.54, -2.5], "Al172": [2.38, -2.13, 0.43], "Ga140": [-1.8, -0.78, -2.55], "Al189": [-3.43, 0.0, 0.14], "Al212": [1.13, 3.36, 0.09], "N127": [-1.36, 1.01, -3.12], "O162": [-0.71, -3.47, -0.86], "Al174": [2.35, -0.86, 3.54]}}, "change of HSE06's formation energy in a cell of twice the area, eV": -0.03}, {"charge": "0", "formation_energy_eV": {"HSE06": 2.92, "HISS": 3.07, "r²SCAN": 3.05}, "in_HSE06": {"net_spin_moment_mu_B": 0, "atoms": [{"atom": "Ga276", "bonds_angstrom": {"O197": 1.847, "O160": 1.848, "O159": 1.869, "O155": 1.879}, "bond_angles_degrees": [105.2, 106.0, 106.3, 109.2, 110.3, 119.2], "iao_charge": 1.2}, {"atom": "O171", "bonds_angstrom": {"Si179": 1.637, "Al253": 1.728}, "bond_angles_degrees": [142.5], "iao_charge": -0.92, "iao_charge_in_the_clean_stack": -0.88}, {"atom": "Al174", "bonds_angstrom": {"O270": 1.663, "O266": 1.821, "O211": 1.846, "O197": 1.898}, "bond_angles_degrees": [79.7, 104.5, 110.1, 113.0, 115.4, 127.3], "iao_charge": 1.4, "iao_charge_in_the_clean_stack": 1.35}, {"atom": "O250", "bonds_angstrom": {"Al261": 1.803, "Al232": 1.811, "Al253": 1.859}, "bond_angles_degrees": [97.2, 120.4, 141.9], "iao_charge": -0.91, "iao_charge_in_the_clean_stack": -0.87}], "new_bonds_angstrom": {"O155–Ga276": 1.88, "O159–Ga276": 1.87, "O160–Ga276": 1.85, "Al174–O197": 1.9, "O197–Ga276": 1.85}, "broken_bonds_angstrom": {"O171–Al174": 3.24, "Al174–O250": 2.97}, "largest_move_of_a_host_atom_angstrom": {"within 5 Å": 1.02, "beyond": 0.38}, "included_correction_for_periodic_images_eV": -0.01, "near_atoms_angstrom": {"Ga276": [0.0, 0.0, 0.0], "O197": [0.3, 0.07, 1.82], "O160": [0.42, 1.63, -0.75], "O159": [1.26, -1.22, -0.66], "O155": [-1.72, -0.43, -0.63], "Ga145": [0.44, 1.56, -2.61], "O214": [-0.68, -2.51, 1.7], "O249": [1.56, 2.3, 1.4], "Ga140": [-1.75, -0.77, -2.52], "Ga144": [1.29, -1.53, -2.54], "Si199": [-0.59, 0.16, 3.2], "Al172": [2.41, -2.17, 0.35], "Al189": [-3.32, 0.02, 0.14], "Al174": [1.86, -0.35, 2.81], "Al212": [1.04, 3.26, 0.02], "O162": [-0.66, -3.39, -0.85], "N127": [-1.34, 1.03, -3.14], "O270": [2.63, -1.51, 1.9], "O266": [0.59, -0.62, 4.08], "O211": [2.88, 1.13, 3.23], "O171": [2.08, -2.66, 5.08], "Si179": [1.4, -4.04, 4.51], "Al261": [4.52, 0.92, 4.16], "O250": [4.28, -0.84, 4.47], "Al232": [5.32, -1.46, 3.12], "Al253": [3.55, -2.02, 5.71]}}, "change of HSE06's formation energy in a cell of twice the area, eV": 0.01, "higher_forms_without_the_electronic_search": {"r²SCAN": [{"eV_higher": 0.03, "net_spin_moment_mu_B": 0, "new_bonds_angstrom": {"O155–Ga276": 1.89, "O159–Ga276": 1.87, "O160–Ga276": 1.85, "O197–Ga276": 1.74}}]}}], "charges_tried_and_not_held": {"HSE06": {"+2": "a hole lay in the stack's own filled states, wholly or in part", "−1": "an electron lay in the stack's own empty states, wholly or in part"}, "r²SCAN": {"+2": "a hole lay in the stack's own filled states, wholly or in part", "−1": "an electron lay in the stack's own empty states, wholly or in part"}}, "agreement_of_the_functionals": {"formation_energies_of_one_sign": "2 of 2"}, "run_times": ["r²SCAN relaxation in our DFT code (275 atoms): 123 s on 16 vCPUs (AMD EPYC).", "search of the defect's forms with the learned potential PET-MAD, 2 runs (275 atoms): 242 to 264 s each on 16 vCPUs (AMD EPYC).", "r²SCAN single point with a search for lower states in our DFT code (275 atoms): 134 s on 16 vCPUs (AMD EPYC).", "r²SCAN rough single points on the proposed forms in our DFT code, 2 runs (275 atoms): 153 to 188 s each on 16 vCPUs (AMD EPYC 9755).", "r²SCAN relaxation in our DFT code, 12 runs (275 atoms): 12 to 37 s each on one H100.", "relaxations with a learned potential, and not DFT, 4 runs (275 atoms): 8 to 17 s each on one shared H100.", "r²SCAN single point with a search for lower states in our DFT code, 2 runs (275 atoms): 16 to 17 s each on one H100.", "HSE06 relaxation in our DFT code (275 atoms): 426 s on 16 vCPUs (AMD EPYC).", "HSE06 single point with a search for lower states in our DFT code (275 atoms): 43 s on one H200.", "HSE06 relaxation in our DFT code, 6 runs (275 to 550 atoms): 21 to 107 s each on one H100.", "HSE06 single point with a search for lower states in our DFT code, 3 runs (275 atoms): 39 to 62 s each on one H100.", "HISS single point with a search for lower states in our DFT code, 3 runs (275 atoms): 56 to 75 s each on one H100.", "TASK single point with a search for lower states in our DFT code, 2 runs (275 atoms): 17 to 19 s each on one H100.", "TASK single point with a search for lower states in our DFT code (275 atoms): 131 s on 16 vCPUs (AMD EPYC).", "HSE06 relaxation in our DFT code (550 atoms): 34 s on one H200."]}